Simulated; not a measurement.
{"formula": "Rh2Pt8Ag", "space_group": "C2/m", "property": "magnetic ground state among collinear orders", "method": {"name": "r²SCAN", "program": "dft", "known_error": "On metals with no moment on V to Ni or in an f shell in our tests, it told rightly whether a magnet has a net moment or is an antiferromagnet in 4 of 7, gave moments to 7 of 18 that have no magnetic order, and made weak magnets' moments several times too large. Its competing phases and elements may have used any of our builds. Put on one zero, their energies agreed within 0.13 meV per atom in nine of ten, but about one magnetic run in fifty ended in another state."}, "notes": ["The moments are spins alone, and a site's is that within a sphere whose radius is about 0.4 of its atom's shortest bond.", "A label such as Pt1 counts that element's sites, in the structure's order.", "The values with spin–orbit coupling rest on a further run, with no atom moved and the spins started along c. All the others leave it out.", "The polarisation is averaged over about 0.1 eV.", "The magnetic orders were compared without spin–orbit coupling, which is strong on Rh, and can change which is lowest.", "r²SCAN can give a metal moments that are too large, or that the real one lacks, and can choose the wrong order."], "caution": "Some of these results are doubtful; see the notes after them.", "structure": {"cell": {"a": 14.231, "b": 3.909, "c": 6.228, "beta": 105.14}, "sites": [["Rh", "4i", 0.2731, 0, 0.3659], ["Pt", "4i", 0.0939, 0, 0.4572], ["Pt", "4i", 0.1838, 0, 0.9149], ["Pt", "4i", 0.3609, 0, 0.8091], ["Pt", "4i", 0.4517, 0, 0.276], ["Ag", "2a", 0, 0, 0]], "relaxed_in": "r²SCAN", "starting_structure": "a calculated one from the Alexandria database"}, "values": {"magnetic_order": "ferromagnetic", "kind_of_order_is_decided_in_this_method": true, "net_moment_μB_per_formula_unit": 4.17, "magnetisation_T": 0.29, "site_moments_μB": {"Rh": 0.96, "Pt1": 0.35, "Pt2": 0.28, "Pt3": 0.33, "Pt4": 0.23}, "spin_polarisation_at_fermi_level_percent": 0, "with_spin_orbit": {"sizes_of_spin_moments_μB": {"Rh": 0.77, "Pt": 0.21}, "net_spin_moment_μB_per_formula_unit": 3.14}, "without_it_on_the_same_k_points": {"sizes_of_spin_moments_μB": {"Rh": 0.94, "Pt": {"from": 0.22, "to": 0.34}}, "net_spin_moment_μB_per_formula_unit": 4.07}, "list_of_orders": [{"order": "parallel spins", "energy_meV_per_magnetic_atom": 0}, {"order": "spins opposed in all of the Pt1–Pt1 pairs at 2.86 Å, none of the Rh–Rh pairs at 4.85 Å and none of the Pt1–Rh pairs at 5.57 Å (0.2 μB on Pt)", "energy_meV_per_magnetic_atom": 14.4}, {"order": "spins opposed in none of the Pt1–Pt1 pairs at 2.86 Å, all of the Rh–Rh pairs at 4.85 Å and all of the Pt1–Rh pairs at 5.57 Å (0.2 μB on Pt)", "energy_meV_per_magnetic_atom": 16.1}]}, "ground_state": {"method": "r²SCAN", "program": "dft", "energy_above_hull_meV_per_atom": 33}, "notes_on_the_results": {"notes": ["By their coarse meshes of k-points, the list's energies can be several meV off.", "This is the lowest state found from 26 collinear starts. The list's distances and energies, per Rh, are from rougher runs with fewer k-points, on the structure relaxed from parallel spins. With the two compared states relaxed and with the full k-points, the best other state lies 9.7 meV per Rh higher. The list leaves out further states, from +20 up."]}}